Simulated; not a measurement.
{"formula": "PuSn2", "space_group": "I4_1/amd", "property": "a calculation that gave no result", "of": {"calculation": "a slab", "settings": {"faces": 3, "most_electrons": 2100, "hybrid_electrons": 1200, "states": true, "thickness": 12, "hybrid": false}, "face": "(1 0 3)", "cut": "1 of 2"}, "method": {"name": "a slab, for the crystal as relaxed in r²SCAN", "program": "dft"}, "notes": ["The remaining notes are on the crystal's structure and ground state.", "A partly filled 5f shell has several states in r²SCAN, and a calculation can end in one that is up to 0.1 eV per atom above the lowest, with another gap and another ranking of the magnetic orders. In our tests, r²SCAN's volumes for metals with moments on plutonium ran from 6% too small to 10% too large.", "The ground state's moments on plutonium are the spins alone, without the orbital moments that spin–orbit coupling brings. The real moments on plutonium, and their order, may be quite different, and in many such metals they vanish.", "DFT can miss strong correlation in the 5f bands of plutonium, so the real states at the Fermi level may be quite different.", "r²SCAN can give a metal moments that are too large, or that the real one lacks, and can choose the wrong order."], "caution": "The crystal's structure or ground state is in some doubt; see the notes after the results.", "structure": {"origin_choice": 2, "cell": {"a": 4.613, "c": 29.579}, "sites": [["Pu", "8e", 0, 0.25, 0.2995], ["Sn", "8e", 0, 0.25, 0.1236], ["Sn", "8e", 0, 0.25, 0.7879]], "relaxed_in": "r²SCAN", "starting_structure": "a calculated one from the Materials Project"}, "ground_state": {"method": "r²SCAN", "program": "dft", "energy_above_hull_meV_per_atom": 10, "magnetic_order": "antiferromagnetic"}, "notes_on_the_results": {"notes": ["The slab of (1 0 3) gave no values. A run needed more time or memory than it was given.", "The remaining notes are on the crystal's structure and ground state.", "In its magnetic order, a distortion strains the crystal by up to 0.5% and shifts atoms by up to 0.03 Å, which is averaged out in the structure that is given."]}, "run_times": {"this_calculation": ["The learned potential PET-OMat, first guess at the structure, which DFT may not use (24 atoms): 11 s on 4 vCPUs (AMD EPYC).", "The learned potential PET-OMat, screening and relaxations of candidate slabs, 3 runs (at most 96 atoms): from 65 s (1 face) to 2.5 min (9 faces) on 16 vCPUs (AMD EPYC), summing to 4.7 min.", "r²SCAN relaxation in a fixed cell, 2 runs (24 atoms, 32 k-points, spin-polarised, cell with vacuum, 4 steps): 6.5 to 8.2 min each on 16 vCPUs (AMD EPYC).", "r²SCAN relaxation in a fixed cell, 2 runs (48 atoms, 24 k-points, spin-polarised, cell with vacuum, 5 steps): 5.8 to 6.7 h each on 32 vCPUs (AMD EPYC).", "r²SCAN single point, 2 runs (24 atoms, 72 k-points, spin-polarised, cell with vacuum): 6.2 to 7.5 min each on 16 vCPUs (AMD EPYC).", "r²SCAN single point (24 atoms, 360 k-points, spin-polarised): 7.7 min on 32 vCPUs (AMD EPYC).", "r²SCAN relaxation in a fixed cell, with its SCF unconverged, 6 runs (48 atoms, 24 k-points, spin-polarised, cell with vacuum): 44 min to 2.8 h each on 16 vCPUs (AMD EPYC), summing to 8.4 h.", "r²SCAN relaxation in a fixed cell, out of memory, 2 runs (48 atoms, 24 k-points, spin-polarised, cell with vacuum): 7 to 11 s each on 32 vCPUs (AMD EPYC).", "r²SCAN single point, with its SCF unconverged, 4 runs (48 atoms, 48 k-points, spin-polarised, cell with vacuum): 52 to 92 min each on 32 vCPUs (AMD EPYC), summing to 4.9 h.", "r²SCAN single point, out of memory, 2 runs (48 atoms, 48 k-points, spin-polarised, cell with vacuum): 4 to 6 s each on 32 vCPUs (AMD EPYC).", "Together these used 704 vCPU-hours."]}}